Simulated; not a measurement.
{"material": "amorphous Zn₀.₆Mg₀.₄O₁ on 4H-SiC", "family": "amorphous insulators on GaN and silicon carbide", "design": {"channel": "4H-SiC", "host": "Zn", "guest": "Mg", "share": 0.4, "nitrogen": 0}, "what": "one cell of amorphous Zn₀.₆Mg₀.₄O₁", "formula": "Mg28Zn42O70", "method": "Quenched from the melt with the learned potential PET-MAD, which also gave the vibrations, and relaxed with its cell in r²SCAN (our DFT code). The gap with vibrations is from one snapshot, so its difference from the gap at rest is noisy. A gap is at Γ. It passes over one filled level for every 20 anions, and up to as many empty ones that are spread over fewer than ten atoms. The optical permittivity is from r²SCAN in VASP.", "check_against_measurements": {"summary": "Barriers for holes were compared with 18 photoemission values from three groups, mostly of simple oxides on GaN. A change of insulator within one group's values was 0.63 eV off, against 1.03 eV for predicting no change, but among the metal oxides alone it was hardly better than predicting no change. Barriers for electrons failed the same check (1.6 eV off, no better than no change), and oxynitrides, the interface's own dipole and the other properties are unchecked.", "properties": {"barrier for holes": {"bar": "missed, with an error in a change of 0.63 eV, where 0.5 was allowed and predicting no change gives 1.03", "least_change_taken_as_resolved": "0.65 eV"}}, "failed": {"barrier for electrons": "an error in a change of 1.63 eV, against a bar of 0.50 and 1.60 for predicting no change"}}, "known_limit": "Against 12 measured cases on GaN and SiC, ten of this method's conduction edges were within about 0.8 eV, as often high as low. MgO's was about 3 eV too low, and that of an oxide of Al and Ti 1.5 eV too high. So a change in the barrier for electrons between insulators was no better than predicting none.", "caveats": ["By our own rule, a cell is partly crystallised if its cations' strongest Bragg peak is over half a perfect crystal's. Glassy ones have 0.15 to 0.4 of it, and some lie between.", "The hybrid's gaps of these glasses can miss those of real films by about 2 eV either way. Silica's is 9.9 eV against a measured 8.9 (Afanas'ev and Stesmans, 2000), and MgO's barriers on GaN are 2.3 eV for holes and 0.1 for electrons, against a measured 1.2 and 2.8 (Supardan and colleagues, 2019)."], "quench_ps": 14.7, "partly_crystallised": false, "density_g_cm3": 4.337, "optical_permittivity_zz": 3.649, "gap_ev": {"r2scan": 1.89, "hse06": 3.008, "dielectric_dependent_pbe0": 3.961, "dielectric_dependent_pbe0_with_vibrations": 3.771}, "cations": {"Mg": {"anions_around": 4.464, "median_bond_angstrom": 2.016}, "Zn": {"anions_around": 3.857, "median_bond_angstrom": 1.973}}, "largest_force_left_ev_angstrom": 0.028, "structure_from_learned_potential": {"lattice_angstrom": [[12.024, 0.0, 0.0], [0.0, 12.024, 0.0], [0.0, 0.0, 12.024]], "sites_fractional": [["O", 0.0772, 0.7158, 0.5307], ["Mg", 0.3341, 0.4471, 0.6965], ["O", 0.4727, 0.9458, 0.3243], ["O", 0.4156, 0.0915, 0.504], ["O", 0.828, 0.6012, 0.4273], ["Mg", 0.5113, 0.5989, 0.6946], ["Zn", 0.3604, 0.3351, 0.3546], ["Mg", 0.5328, 0.8784, 0.8229], ["Mg", 0.057, 0.9028, 0.8348], ["O", 0.4117, 0.7761, 0.1722], ["Zn", 0.1975, 0.9152, 0.209], ["Zn", 0.6859, 0.6261, 0.3812], ["O", 0.0297, 0.1696, 0.1071], ["Mg", 0.324, 0.2081, 0.5714], ["Zn", 0.5233, 0.2913, 0.1286], ["O", 0.4544, 0.4134, 0.0569], ["O", 0.377, 0.1528, 0.9337], ["O", 0.0278, 0.6245, 0.269], ["Mg", 0.5582, 0.5307, 0.1447], ["O", 0.226, 0.5878, 0.7192], ["Zn", 0.6876, 0.9218, 0.0115], ["Mg", 0.9014, 0.2617, 0.0816], ["Mg", 0.2921, 0.4174, 0.0832], ["Zn", 0.1299, 0.3715, 0.4665], ["O", 0.9205, 0.8531, 0.4138], ["O", 0.5533, 0.7453, 0.7355], ["Zn", 0.5073, 0.7647, 0.043], ["O", 0.0152, 0.6375, 0.0321], ["O", 0.9532, 0.9924, 0.9294], ["Mg", 0.9477, 0.1501, 0.8247], ["Zn", 0.2849, 0.6931, 0.2265], ["Zn", 0.6677, 0.3021, 0.34], ["O", 0.9821, 0.216, 0.6674], ["O", 0.8774, 0.1151, 0.4946], ["O", 0.3216, 0.2001, 0.2817], ["Mg", 0.3834, 0.9955, 0.648], ["O", 0.8659, 0.2591, 0.9219], ["O", 0.6151, 0.1368, 0.3504], ["Zn", 0.4454, 0.9361, 0.1619], ["O", 0.7944, 0.0928, 0.7629], ["O", 0.1738, 0.2277, 0.522], ["Zn", 0.6971, 0.7984, 0.7014], ["O", 0.4644, 0.9073, 0.9688], ["Zn", 0.9641, 0.6243, 0.8812], ["Zn", 0.257, 0.0658, 0.8605], ["O", 0.0213, 0.9194, 0.1974], ["Zn", 0.8647, 0.4704, 0.5065], ["Zn", 0.3389, 0.5774, 0.4518], ["O", 0.5015, 0.1362, 0.1404], ["Mg", 0.8246, 0.2497, 0.5741], ["Zn", 0.7429, 0.4191, 0.1004], ["O", 0.51, 0.0266, 0.7488], ["O", 0.2964, 0.1213, 0.7087], ["O", 0.2229, 0.2757, 0.104], ["O", 0.7314, 0.5844, 0.1081], ["O", 0.8082, 0.3416, 0.425], ["Zn", 0.5485, 0.1853, 0.4988], ["O", 0.6223, 0.8546, 0.1342], ["Mg", 0.6385, 0.9641, 0.3519], ["O", 0.3202, 0.8784, 0.567], ["Zn", 0.2134, 0.7235, 0.8062], ["O", 0.6256, 0.3839, 0.2059], ["Mg", 0.7004, 0.7238, 0.1872], ["O", 0.665, 0.2121, 0.6022], ["Mg", 0.1276, 0.217, 0.2417], ["Zn", 0.9036, 0.3555, 0.2925], ["Zn", 0.6565, 0.3434, 0.7057], ["Zn", 0.1568, 0.4666, 0.8344], ["O", 0.898, 0.4169, 0.1415], ["O", 0.7181, 0.9326, 0.5987], ["Mg", 0.0426, 0.9546, 0.3623], ["O", 0.8074, 0.2232, 0.2146], ["O", 0.4517, 0.493, 0.8073], ["Zn", 0.995, 0.0182, 0.0775], ["Mg", 0.3328, 0.1542, 0.1055], ["Mg", 0.8588, 0.015, 0.6167], ["O", 0.9981, 0.4644, 0.8306], ["O", 0.0648, 0.3565, 0.3126], ["Mg", 0.2914, 0.8595, 0.0015], ["Zn", 0.4574, 0.1195, 0.3109], ["O", 0.5882, 0.2584, 0.8285], ["Zn", 0.8684, 0.1209, 0.3305], ["O", 0.8082, 0.5908, 0.8401], ["Zn", 0.8595, 0.8783, 0.2592], ["O", 0.6946, 0.4239, 0.9449], ["Zn", 0.7232, 0.1883, 0.8897], ["Zn", 0.6498, 0.0648, 0.6811], ["Mg", 0.6896, 0.5923, 0.9491], ["Mg", 0.0254, 0.7547, 0.152], ["Mg", 0.512, 0.4147, 0.5525], ["O", 0.5351, 0.6193, 0.9999], ["O", 0.8595, 0.7467, 0.1797], ["O", 0.7005, 0.8685, 0.8626], ["O", 0.4139, 0.5379, 0.5783], ["Zn", 0.5082, 0.0701, 0.975], ["O", 0.1893, 0.3681, 0.7103], ["O", 0.0496, 0.7388, 0.7981], ["O", 0.2479, 0.5458, 0.1729], ["O", 0.4283, 0.3072, 0.6464], ["O", 0.2967, 0.9948, 0.1141], ["O", 0.2591, 0.4493, 0.3983], ["Mg", 0.9023, 0.584, 0.1452], ["Zn", 0.7792, 0.8144, 0.4932], ["O", 0.6299, 0.4937, 0.6393], ["Mg", 0.3435, 0.9599, 0.429], ["Zn", 0.9718, 0.7715, 0.6547], ["Zn", 0.0033, 0.3782, 0.6916], ["Mg", 0.4417, 0.1931, 0.7769], ["Zn", 0.0341, 0.1604, 0.4991], ["O", 0.8234, 0.3932, 0.6772], ["O", 0.3334, 0.714, 0.3815], ["Zn", 0.5381, 0.3978, 0.9053], ["O", 0.511, 0.3327, 0.4148], ["Zn", 0.1157, 0.5814, 0.6117], ["O", 0.6732, 0.0836, 0.0073], ["O", 0.5728, 0.6283, 0.2768], ["O", 0.3021, 0.7103, 0.9362], ["O", 0.8174, 0.7164, 0.6286], ["Zn", 0.8338, 0.946, 0.8317], ["O", 0.2449, 0.4956, 0.9556], ["O", 0.9536, 0.9258, 0.7077], ["O", 0.771, 0.0052, 0.2629], ["Zn", 0.1525, 0.2129, 0.705], ["O", 0.212, 0.9155, 0.8689], ["Mg", 0.49, 0.7665, 0.3207], ["Mg", 0.8421, 0.4164, 0.8595], ["Mg", 0.182, 0.6282, 0.0346], ["O", 0.0363, 0.1145, 0.3412], ["Zn", 0.2171, 0.7907, 0.4892], ["O", 0.1119, 0.1589, 0.8566], ["Zn", 0.1315, 0.5016, 0.2739], ["Zn", 0.6879, 0.1174, 0.1716], ["O", 0.1855, 0.777, 0.1218], ["O", 0.1976, 0.9144, 0.3689], ["O", 0.0233, 0.465, 0.5496], ["O", 0.6626, 0.8004, 0.3794], ["Mg", 0.3901, 0.5756, 0.9292], ["Zn", 0.7691, 0.5673, 0.6853], ["Zn", 0.9689, 0.6908, 0.4017], ["Zn", 0.1319, 0.2258, 0.991]]}, "structure_after_r2scan": {"lattice_angstrom": [[11.928, -0.236, -0.047], [-0.236, 12.07, 0.235], [-0.047, 0.235, 12.102]], "sites_fractional": [["O", 0.0712, 0.7143, 0.5302], ["Mg", 0.3331, 0.4441, 0.7014], ["O", 0.4807, 0.947, 0.3409], ["O", 0.405, 0.099, 0.5016], ["O", 0.822, 0.6096, 0.4407], ["Mg", 0.507, 0.6019, 0.6957], ["Zn", 0.377, 0.3497, 0.3532], ["Mg", 0.5241, 0.8777, 0.8163], ["Mg", 0.0586, 0.9061, 0.8278], ["O", 0.424, 0.79, 0.1777], ["Zn", 0.1977, 0.9117, 0.2057], ["Zn", 0.6792, 0.6226, 0.3821], ["O", 0.0155, 0.1648, 0.097], ["Mg", 0.3187, 0.2113, 0.5713], ["Zn", 0.5158, 0.2805, 0.158], ["O", 0.4568, 0.3986, 0.0621], ["O", 0.3817, 0.1531, 0.9354], ["O", 0.0329, 0.6139, 0.2691], ["Mg", 0.5583, 0.5213, 0.1447], ["O", 0.228, 0.5923, 0.725], ["Zn", 0.6913, 0.9194, 0.9899], ["Mg", 0.8887, 0.2552, 0.0751], ["Mg", 0.2944, 0.4115, 0.0897], ["Zn", 0.1272, 0.3753, 0.4646], ["O", 0.9233, 0.8464, 0.406], ["O", 0.5376, 0.7535, 0.7213], ["Zn", 0.5141, 0.7679, 0.0489], ["O", 0.0166, 0.6402, 0.0317], ["O", 0.951, 0.9845, 0.921], ["Mg", 0.943, 0.1517, 0.823], ["Zn", 0.2959, 0.6943, 0.2257], ["Zn", 0.6721, 0.3016, 0.3503], ["O", 0.9772, 0.2258, 0.6718], ["O", 0.8765, 0.1246, 0.4943], ["O", 0.3829, 0.2297, 0.2567], ["Mg", 0.3669, 0.9987, 0.6515], ["O", 0.8634, 0.2603, 0.914], ["O", 0.6261, 0.14, 0.382], ["Zn", 0.4443, 0.9494, 0.178], ["O", 0.7929, 0.089, 0.7569], ["O", 0.1684, 0.2315, 0.5235], ["Zn", 0.6777, 0.8147, 0.6745], ["O", 0.4674, 0.9046, 0.9639], ["Zn", 0.966, 0.6288, 0.8797], ["Zn", 0.2541, 0.0708, 0.8654], ["O", 0.0212, 0.9154, 0.1899], ["Zn", 0.8659, 0.4748, 0.5123], ["Zn", 0.3372, 0.5794, 0.4541], ["O", 0.5174, 0.1107, 0.1445], ["Mg", 0.8284, 0.2542, 0.5782], ["Zn", 0.7391, 0.4099, 0.0979], ["O", 0.5014, 0.0289, 0.7439], ["O", 0.2883, 0.1237, 0.7097], ["O", 0.2182, 0.266, 0.1097], ["O", 0.7374, 0.5738, 0.1017], ["O", 0.8162, 0.3478, 0.4251], ["Zn", 0.5441, 0.1955, 0.5115], ["O", 0.6509, 0.8407, 0.1167], ["Mg", 0.646, 0.9648, 0.4077], ["O", 0.3073, 0.8796, 0.572], ["Zn", 0.2146, 0.7282, 0.8059], ["O", 0.6292, 0.3795, 0.2127], ["Mg", 0.7072, 0.7063, 0.174], ["O", 0.666, 0.2237, 0.6103], ["Mg", 0.1013, 0.2182, 0.2286], ["Zn", 0.9011, 0.3526, 0.2891], ["Zn", 0.6594, 0.3514, 0.7085], ["Zn", 0.1585, 0.4697, 0.8389], ["O", 0.8983, 0.4085, 0.136], ["O", 0.6996, 0.9517, 0.5755], ["Mg", 0.0419, 0.9516, 0.352], ["O", 0.8013, 0.2119, 0.211], ["O", 0.4498, 0.4928, 0.8129], ["Zn", 0.9896, 0.0121, 0.0679], ["Mg", 0.3378, 0.1562, 0.1013], ["Mg", 0.8504, 0.0163, 0.6104], ["O", 0.999, 0.4727, 0.8294], ["O", 0.0648, 0.3522, 0.3101], ["Mg", 0.298, 0.861, 0.0007], ["Zn", 0.477, 0.1165, 0.3225], ["O", 0.5859, 0.2603, 0.8276], ["Zn", 0.857, 0.1162, 0.3337], ["O", 0.8085, 0.5925, 0.8414], ["Zn", 0.8458, 0.873, 0.2532], ["O", 0.6926, 0.4212, 0.9436], ["Zn", 0.7197, 0.1859, 0.8803], ["Zn", 0.6447, 0.0698, 0.6793], ["Mg", 0.6868, 0.5877, 0.947], ["Mg", 0.0281, 0.752, 0.1524], ["Mg", 0.5118, 0.422, 0.5587], ["O", 0.5343, 0.6209, 0.0048], ["O", 0.8653, 0.7337, 0.1969], ["O", 0.6928, 0.8688, 0.8426], ["O", 0.4098, 0.5378, 0.5813], ["Zn", 0.5101, 0.0647, 0.9767], ["O", 0.185, 0.3704, 0.7182], ["O", 0.0517, 0.745, 0.7918], ["O", 0.2599, 0.5455, 0.1736], ["O", 0.424, 0.309, 0.648], ["O", 0.2985, 0.9975, 0.1134], ["O", 0.2653, 0.4465, 0.3966], ["Mg", 0.9056, 0.575, 0.1424], ["Zn", 0.7919, 0.7844, 0.4835], ["O", 0.6278, 0.5027, 0.6453], ["Mg", 0.3451, 0.9576, 0.4332], ["Zn", 0.9749, 0.7788, 0.6485], ["Zn", 0.0047, 0.3852, 0.695], ["Mg", 0.4409, 0.1919, 0.7758], ["Zn", 0.0327, 0.1619, 0.4873], ["O", 0.8252, 0.4053, 0.6733], ["O", 0.3339, 0.717, 0.3825], ["Zn", 0.5321, 0.3888, 0.9114], ["O", 0.5218, 0.3445, 0.4252], ["Zn", 0.119, 0.5848, 0.6153], ["O", 0.6786, 0.0778, 0.9998], ["O", 0.5761, 0.6276, 0.2676], ["O", 0.3024, 0.7118, 0.9372], ["O", 0.8115, 0.7319, 0.6361], ["Zn", 0.8345, 0.938, 0.8196], ["O", 0.2441, 0.4936, 0.9634], ["O", 0.9537, 0.9308, 0.6982], ["O", 0.7585, 0.9932, 0.2807], ["Zn", 0.1456, 0.2149, 0.7045], ["O", 0.2144, 0.9173, 0.8687], ["Mg", 0.5004, 0.7693, 0.3252], ["Mg", 0.8417, 0.4206, 0.8587], ["Mg", 0.1847, 0.6267, 0.0373], ["O", 0.0301, 0.1098, 0.3355], ["Zn", 0.2128, 0.789, 0.4845], ["O", 0.1098, 0.1572, 0.8591], ["Zn", 0.1399, 0.4984, 0.2732], ["Zn", 0.6881, 0.094, 0.1678], ["O", 0.1915, 0.7743, 0.1242], ["O", 0.1987, 0.9156, 0.3645], ["O", 0.0297, 0.4687, 0.5465], ["O", 0.6506, 0.789, 0.4052], ["Mg", 0.3898, 0.579, 0.9283], ["Zn", 0.7678, 0.5792, 0.6876], ["Zn", 0.9729, 0.6862, 0.3918], ["Zn", 0.1284, 0.2246, 0.9905]]}, "run_times": ["r²SCAN and HSE06 on the channel's crystal in our DFT code (8 atoms): 8 s on 16 vCPUs (Intel Xeon).", "melt, quench and vibrations of the glass with PET-MAD, 6 runs (140 atoms): 3,059 to 4,042 s each on 4 vCPUs (AMD EPYC).", "r²SCAN relaxation of the glass in our DFT code, 6 runs (140 atoms): 159 to 764 s each on 16 vCPUs (AMD EPYC, Intel Xeon).", "levels of the glass in our DFT code, once with HSE06 and twice with dielectric-dependent PBE0, 6 runs (140 atoms): 605 to 1,237 s each on 16 vCPUs (AMD EPYC, Intel Xeon).", "melt and quench of the insulator on the channel with PET-MAD, 10 runs (310 atoms): 1,336 to 2,126 s each on 16 vCPUs (AMD EPYC).", "r²SCAN relaxation of the stack in our DFT code, 10 runs (406 atoms): 309 to 1,459 s each on 16 vCPUs (AMD EPYC, Intel Xeon)."]}